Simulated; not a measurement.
{"formula": "Ba4Y2Fe2O11", "space_group": "Pmc2_1", "property": "surface energy and band edges", "of": {"face": "(0 1 0)", "termination": "O, with 2 O at 1.13 Å beneath it as cut"}, "method": {"name": "r²SCAN+U (U = 2.5 eV on Fe) on a slab, with HSE06 for the band edges that are marked so", "program": "dft", "known_error": "Magnets with a gap are untested, and on ten faces of other crystals ionisation energies were on average 0.8 eV too low in r²SCAN and 0.4 eV off in HSE06, and up to 1.7 and 1.1 too low. No slab in those tests had a U."}, "notes": ["The slab was started in the crystal's magnetic order, and no other was tried at the face.", "The moments are sizes, for each element's outermost atoms, however deep those lie. Each is within a sphere whose radius is about 0.4 of its atom's shortest bond, so a change in that bond at the face changes the value by that alone.", "The cut breaks 16.3 Ba–O (2.92 to 3.09 Å) and 4.1 Y–O (2.16 Å) bonds per nm², for the two new faces together.", "In the slab's middle, the orbitals that have a U started from the crystal's own filling. Near its faces they went on from a thinner slab's, which had started from that too. The free atoms were slightly shaken. The outer ions' other fillings weren't searched, and one may lie lower.", "The slab is bare and stoichiometric. A learned potential (PET-OMat) chose its cut and starting positions, from which r²SCAN+U relaxed it, with its middle held. A reconstruction may have been missed.", "The remaining notes are on the crystal's structure and ground state.", "In our tests on oxides, the gap in r²SCAN with a U missed measured ones by 0.5 eV on average, and was about as often too wide as too narrow.", "r²SCAN+U can choose the wrong magnetic order, or give one to a crystal that really has none."], "caution": "Some of these results are doubtful; see the notes after them.", "values": {"surface_energy_J_per_m2": 0.82, "ionisation_energy_eV": 4.91, "electron_affinity_eV": 4.25, "ionisation_energy_hse06_eV": 5.6, "electron_affinity_hse06_eV": 3.75, "gap_at_face_eV": 0.66, "tensile_surface_stress_averaged_over_directions_N_per_m": 0.6, "outer_atoms_move_out_from_slab_middle_A": {"O": -0.35}, "moment_within_spheres_of_topmost_atoms_μB": {"Fe": 3.08}, "their_moment_within_spheres_in_the_crystal_μB": {"Fe": 3.08}}, "structure": {"cell": {"a": 8.117, "b": 12.127, "c": 6.06}, "sites": [["Ba", "4c", 0.2276, 0.1071, 0], ["Ba", "4c", 0.2378, 0.3685, 0.4735], ["Y", "2a", 0, 0.3738, 0.9747], ["Y", "2b", 0.5, 0.1253, 0.502], ["Fe", "2a", 0, 0.1379, 0.485], ["Fe", "2b", 0.5, 0.3408, 0.9761], ["O", "2a", 0, 0.0199, 0.2951], ["O", "2a", 0, 0.2364, 0.729], ["O", "2a", 0, 0.2534, 0.2499], ["O", "2a", 0, 0.4873, 0.698], ["O", "2b", 0.5, 0.0198, 0.7909], ["O", "2b", 0.5, 0.2529, 0.2154], ["O", "2b", 0.5, 0.2912, 0.6982], ["O", "4c", 0.2276, 0.1286, 0.5083], ["O", "4c", 0.2929, 0.3939, 0.9911]], "relaxed_in": "r²SCAN+U (U = 2.5 eV on Fe)", "starting_structure": "a measured one from the Crystallography Open Database", "slab": {"atoms": 76, "thickness_A": 24.3, "surface_cell": {"a": 6.06, "b": 8.12, "gamma": 90.0}}}, "ground_state": {"method": "r²SCAN+U", "program": "dft", "energy_above_hull_meV_per_atom": 12, "magnetic_order": "ferrimagnetic"}, "notes_on_the_results": {"notes": ["In HSE06 the crystal and the slab may have their open shells in different states, so its band edges are less sure."]}, "run_times": {"this_property": ["The learned potential PET-OMat, first guess at the structure, which DFT may not use (38 atoms): 10 s on 4 vCPUs (Intel Xeon).", "The learned potential PET-OMat, screening and relaxations of candidate slabs, 4 runs: from 86 s (at most 96 atoms, 1 face) to 7.0 min (at most 200 atoms, 8 faces) on 16 vCPUs (AMD EPYC), summing to 14 min.", "r²SCAN+U relaxation in a fixed cell, 10 runs (spin-polarised): from 56 s (38 atoms, 12 k-points, cell with vacuum, 8 steps) to 30 min (76 atoms, 18 k-points, cell with vacuum, 9 steps) on 16 vCPUs, summing to 1.9 h.", "r²SCAN+U relaxation in a fixed cell (38 atoms, 360 k-points, spin-polarised, 7 steps): 11 min on 32 vCPUs (Intel Xeon).", "r²SCAN+U single point, 14 runs (spin-polarised): from 13 s (38 atoms, 6 k-points, cell with vacuum) to 18 min (114 atoms, 15 k-points, cell with vacuum) on 16 vCPUs, summing to 64 min.", "r²SCAN+U single point, 3 runs (114 atoms, 45 k-points, spin-polarised, cell with vacuum): 17 to 42 min each on 32 vCPUs (Intel Xeon), summing to 86 min.", "r²SCAN+U single point with band energies, 4 runs (spin-polarised): from 21 s (38 atoms, 32 k-points, bands at 1 k-point) to 17 min (114 atoms, 10 k-points, bands at 17 k-points, cell with vacuum) on 16 vCPUs, summing to 28 min.", "HSE06 single point with band energies (38 atoms, 18 k-points, bands at 7 k-points, spin-polarised): 3.6 min on 32 vCPUs (Intel Xeon).", "HSE06 single point (38 atoms, 6 k-points, spin-polarised, cell with vacuum): 83 min on 16 vCPUs (Intel Xeon).", "HSE06 single point, unfinished, 2 runs (76 atoms, spin-polarised, cell with vacuum): 7.5 h (8 k-points) and 7.5 h (6 k-points) on 32 vCPUs (Intel Xeon).", "Together these used 615 vCPU-hours.", "These runs were for 4 cuts of its faces together."]}}